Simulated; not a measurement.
{"formula": "ZrTi3Pd12", "space_group": "P4/mmm", "property": "optical response and colour of a metal", "method": {"name": "r²SCAN", "program": "dft", "known_error": "In our tests on 21 metals, its reflectance near 633 nm missed the measured one by 4 percentage points in the median, but by 19 to 28 in copper, TiN and AuAl₂, and in an earlier test by 38 in VN."}, "notes": ["The spectrum is that of independent particles, without local fields or spin–orbit coupling. The free electrons' damping isn't calculated, but taken as 0.1 eV. The transitions between bands are smeared by 0.1 eV, and their lifetimes, which would smooth peaks and dips, are left out.", "A reflectance is a flat surface's at normal incidence, and the colour is that of its mirror reflection in daylight. They and ε are means over polarisations. The film is free-standing and has that mean ε, and the sunlight is AM1.5G. The sphere is far smaller than the wavelength, and a value for a range is a mean over photon energy. The dip is the lowest clear local minimum from 390 to 750 nm, and its place is only rough.", "The lowest plasmon is taken as the first energy at which ε₁ rises through zero with an ε₂ under 2, or under 5 if that zero is sharp. The strongest peak of energy loss can lie far higher. Over 8 eV ε₁ often grazes zero, so the plasmon can be many eV wide, and another zero could have counted. Its energy hasn't been tested against measurement."], "structure": {"cell": {"a": 3.924, "c": 15.645}, "sites": [["Zr", "1a", 0, 0, 0], ["Ti", "1b", 0, 0, 0.5], ["Ti", "2g", 0, 0, 0.254], ["Pd", "1c", 0.5, 0.5, 0], ["Pd", "1d", 0.5, 0.5, 0.5], ["Pd", "2h", 0.5, 0.5, 0.2533], ["Pd", "4i", 0, 0.5, 0.1301], ["Pd", "4i", 0, 0.5, 0.3765]], "relaxed_in": "r²SCAN", "starting_structure": "a calculated one from the Alexandria database"}, "values": {"unscreened_plasma_energy_of_free_electrons_eV": 2.31, "least_unscreened_plasma_energy_over_polarisations_eV": 1.95, "polarisation_of_plasmon_and_onset": "across c", "lowest_plasmon_eV": 9.22, "interband_onset_eV": null, "reflectance_percent": {"450 nm": 57, "550 nm": 68, "633 nm": 66, "650 nm": 65}, "permittivity_at_633_nm": {"ε1": 10, "ε2": 52}, "dip_in_reflectance": {"wavelength_nm": 460, "reflectance_percent": 57}, "interband_ε2": {"0.5 eV": 14, "0.75 eV": 15, "1 eV": 22, "1.25 eV": 29, "1.5 eV": 46, "2 eV": 52, "3 eV": 30, "5 eV": 6.6}, "colour_CIELAB": {"L*": 85, "a*": -2, "b*": 7, "C*": 7}, "sunlight_absorbed_by_an_opaque_piece_percent": 39, "daylight_through_a_10_nm_film_percent": 10, "width_of_hyperbolic_range_eV": 0.0, "absorption_of_a_small_sphere_in_water_um2_per_um3": {"400 to 700 nm": 8.1, "700 to 1350 nm": 1.8}, "mean_interband_ε2_from_800_to_2500_nm": 25}, "ground_state": {"method": "r²SCAN", "program": "dft", "energy_above_hull_meV_per_atom": 14, "magnetic_order": "none"}, "notes_on_the_results": {"notes": ["The free electrons' plasma energy is 2.31 eV (2.5 across c and 2.0 along c). The plasmon is given for light polarised across c, where the crystal conducts best. That polarisation's ε₁ first rises through zero at 0.38 eV, but with an ε₂ of 25 that is too damped to count as a plasmon. The lowest zero that is sharp, or has little loss, is the plasmon at 9.22 eV.", "Up to 8 eV, the mean ε₂ of the transitions between bands has a local peak of 51 at 1.9 eV. For light polarised across c, the ε₂ of the transitions between bands is already over 1 at 0.3 eV, the lowest energy that is looked at, so no onset is given. A clear window, in which it stays under 1 just above the plasmon, is looked for only where the plasmon lies under 5 eV.", "The absorption of a small sphere of it in water has no strong, clear peak between 0.5 and 5 eV, but rises to 78 μm² per μm³ by 5 eV. The sphere's plasmon needs ε₁ near −3.5 and a small ε₂.", "From 2.70 eV to 2.91 eV, ε₁ is negative for one polarisation and positive for another. But to count as hyperbolic it has to be larger in size than ε₂ in both, and no such range is 0.05 eV wide. Within that stretch it comes nearest at 2.89 eV, where ε is −0.74 + 27i across c and 0.98 + 29i along c."]}, "run_times": {"this_property": ["r²SCAN single point with independent-particle optics (16 atoms, 256 k-points, 128-point k-mesh for the optics, 288 bands, k·p interpolation between the k-points): 8.0 min on 4 vCPUs (Intel Xeon)."]}}